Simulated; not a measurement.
{"formula": "Sr2InWO6", "space_group": "P2_1/c", "property": "relaxed structure and formation energy", "method": {"name": "r²SCAN+U (U = 3 eV on W)", "program": "dft", "known_error": "On oxides and halides with a U in our tests, it missed measured formation enthalpies by 0.03 eV per atom and volumes by 1% on average. Its competing phases and elements may have used any of our builds. Put on one zero, their energies agreed within 0.13 meV per atom in nine of ten, but about one magnetic run in fifty ended in another state."}, "notes": ["A learned potential took the relaxation's first steps, and DFT finished it. No distortion of lower symmetry was looked for, except any that an order of spins or orbitals brings, so the crystal may be unstable against one.", "The values with spin–orbit coupling rest on a further run, with no atom moved and the spins started along c. All the others leave it out.", "The hull is built from a list of measured and predicted phases of these elements, in the same method. Most of those were relaxed by a learned potential and then loosely by DFT, which in a few left the potential's cell as it was.", "The energies of the metals with a U, and of O₂, F₂ and Cl₂, each have a shift that is fitted to measured formation enthalpies.", "A label such as O1 counts that element's sites, in the structure's order.", "The formation energy isn't corrected for spin–orbit coupling.", "The gap in r²SCAN+U may be too narrow, but a U on Mo or W can also open a gap in a crystal that is really a metal.", "The magnetic orders were compared without spin–orbit coupling, which is strong on W, and can change which is lowest.", "r²SCAN+U can choose the wrong magnetic order, or give one to a crystal that really has none.", "A U can give moments to a compound with one d electron that really has none, as it does the metal SrVO₃, and VO₂, whose ions really pair."], "caution": "Some of these results are doubtful; see the notes after them.", "structure": {"cell": {"a": 5.706, "b": 5.747, "c": 9.895, "beta": 124.67}, "sites": [["Sr", "4e", 0.2558, 0.0315, 0.7513], ["In", "2a", 0, 0, 0], ["W", "2d", 0.5, 0, 0.5], ["O", "4e", 0.1877, 0.0202, 0.2584], ["O", "4e", 0.2662, 0.6993, 0.0323], ["O", "4e", 0.3346, 0.2215, 0.0412]], "relaxed_in": "r²SCAN+U (U = 3 eV on W)", "before_relaxation": {"source": "a calculated one from the Alexandria database", "space_group": "P2_1/c", "cell": {"a": 5.775, "b": 5.851, "c": 10.021, "beta": 124.78}, "sites": [["Sr", "4e", 0.2565, 0.035, 0.7507], ["In", "2a", 0, 0, 0], ["W", "2d", 0.5, 0, 0.5], ["O", "4e", 0.1813, 0.0259, 0.2582], ["O", "4e", 0.2671, 0.6988, 0.036], ["O", "4e", 0.3402, 0.2203, 0.0448]]}}, "values": {"formation_energy_eV_per_atom": -2.643, "energy_above_hull_meV_per_atom": 34, "band_gap_eV": 1.51, "gap_is_direct": true, "least_direct_gap_eV": 1.51, "density_g_per_cm3": 7.09, "volume_Å3_per_atom": 13.34, "magnetic_order": "ferromagnetic", "kind_of_order_is_decided_in_this_method": true, "net_moment_μB_per_formula_unit": 1.0, "band_gap_with_spin_orbit_eV": 1.47, "dimensions_of_bonding": 3, "is_polar": false, "nearest_neighbours_Å": {"W–O": 1.92, "In–O": 2.13, "Sr–O": 2.49}, "neighbours": {"Sr": "10 O at 2.49 to 3.24 Å [2 more O at 3.35 to 3.44 Å]", "In": "6 O (2 at 2.13, 2 at 2.14 and 2 at 2.20 Å) [InO₆ octahedron]", "W": "6 O (2 at 1.92 and 4 at 2.01 Å) [WO₆ octahedron]", "O1": "1 W at 2.01 Å, 1 In at 2.14 Å (W–O–In 157°) and 4 Sr (2 at 2.49 to 2.61 and 2 at 3.20 to 3.24 Å)", "O2": "1 W at 1.92 Å, 1 In at 2.20 Å (W–O–In 159°) and 3 Sr (1 at 2.57, 1 at 2.79 and 1 at 2.86 Å)", "O3": "1 W at 2.01 Å, 1 In at 2.13 Å (W–O–In 155°) and 3 Sr (1 at 2.52, 1 at 2.76 and 1 at 2.86 Å)"}, "shortest_distances_of_other_pairs_Å": {"Sr–W": 3.37, "Sr–In": 3.38}, "lowest_mixture_of_other_formulas": [{"formula": "Sr7W4O19", "space_group": "C2/m", "share_of_atoms": 0.667, "formation_energy_eV_per_atom": -2.918, "structure_is_from": "the Materials Project"}, {"formula": "SrIn2O4", "space_group": "Pnma", "share_of_atoms": 0.233, "formation_energy_eV_per_atom": -2.327, "structure_is_from": "the Materials Project"}, {"formula": "SrWO4", "space_group": "I4_1/a", "share_of_atoms": 0.067, "formation_energy_eV_per_atom": -2.828, "structure_is_from": "the Materials Project"}, {"formula": "In", "share_of_atoms": 0.033}], "energy_above_that_mixture_meV_per_atom": 34}, "notes_on_the_results": {"notes": ["Through its 10 O, Sr shares faces with 2 Sr, 2 In and 2 W, edges with 4 Sr, 2 In and 2 W, and corners with 8 Sr. Through its 6 O, In shares faces with 4 Sr, edges with 4 Sr, and corners with 6 W. Through its 6 O, W shares faces with 4 Sr, edges with 4 Sr, and corners with 6 In.", "The formation energy is relative to fcc Sr (ferromagnetic in r²SCAN, unlike the real metal; the moments lower that metal by about 8 meV per Sr atom), tetragonal In, W's fitted energy and O₂'s fitted energy.", "Another structure of this formula, one from the Materials Project in space group C2/m, lies 7 meV per atom above the crystal.", "Occupations of the d shells' natural orbitals, out of 1 for each spin, with U = 3 eV on W: W, majority 0.97, 0.38, 0.35, 0.31, 0.30 and minority 0.36, 0.35, 0.28, 0.27, 0.22.", "The electrons with a U may settle in several states, and this is the lowest that a search found in this cell.", "The band gap is direct, at Γ. Both edges of the gap belong to the majority spin."]}, "run_times": {"relaxation_and_ground_state": ["The learned potential PET-MAD, first guess at the structure, which DFT may not use (20 atoms): 13 s on 4 vCPUs (AMD EPYC).", "r²SCAN+U single point, 8 runs (20 atoms): from 12 s (36 k-points, light settings) to 26 s (36 k-points, spin-polarised) on 4 vCPUs (AMD EPYC), summing to 2.6 min.", "r²SCAN+U single point, 12 runs (spin-polarised): from 15 s (20 atoms, 36 k-points, light settings) to 71 s (40 atoms, 80 k-points) on 16 vCPUs, summing to 5.7 min.", "r²SCAN+U search for the lowest filling of the orbitals, 2 runs (20 atoms, 12 k-points, spin-polarised, light settings): 20 s to 4.2 min each on 4 vCPUs (AMD EPYC).", "r²SCAN+U relaxation (20 atoms, 36 k-points, spin-polarised, 16 steps): 45 s on 16 vCPUs (AMD EPYC).", "r²SCAN+U single point with band energies, 3 runs (20 atoms, spin-polarised): from 9 s (24 k-points, bands at 16 k-points) to 34 s (160 k-points, bands at 97 k-points) on 16 vCPUs (AMD EPYC), summing to 70 s.", "r²SCAN+U+SOC single point with band energies (20 atoms, 24 k-points, bands at 16 k-points): 94 s on 16 vCPUs (AMD EPYC).", "Together these used 2.9 vCPU-hours."]}}